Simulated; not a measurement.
{"guest": "Ge", "face": "TaSi₂(10-12)", "about": "Ge in place of Si, from the face inwards. That bears on whether it gathers at the face of a growing film of TaSi2, or is buried in it. The face was cut from the crystal with a = 4.80, c = 6.59 Å, with Si outermost.", "method": "Plane-wave PAW DFT in VASP 6.6.1, with its usual datasets at 450 eV. rev-vdW-DF2 made the structures, from the proposals of the learned potential PET-MAD. RPBE, BEEF-vdW and r²SCAN+rVV10 are single points on those, with all lengths scaled to each one's own lattice. The face is an ideal one, in a small cell with no other defect, and energies are electronic unless they say otherwise. The slab is Ta24Si52, 10.2 Å thick with its lowest 24 atoms held, in a cell of 1.02 nm² by 23.9 Å. Its k-mesh is 2×2 shifted for structures and 4×3 shifted for energies, which are extrapolated from a Gaussian smearing of 0.2 eV, and have a dipole correction. The slab's runs have no spin, and each state was tested for a magnet from one start in rev-vdW-DF2. As the clean slab relaxed, an atom moved by 0.37 Å from the ideal cut. Against rev-vdW-DF2's, lengths are +0.6% in RPBE, +0.0% in BEEF-vdW, -0.5% in r²SCAN+rVV10. The guest is counted from solid Ge, and the atom that it replaces from solid Si, which needn't be in equilibrium with this compound.", "search": "One Si atom was replaced in each of 4 of its planes. At each site, PET-MAD relaxed 32 starts up to 1.5 Å off the site, and DFT the lowest one or two that stayed within 2.4 Å of it and left the other atoms on theirs. Any structure in which whole planes of the film had slid was set aside, even if lower, since these values are for the unfaulted film. The guest may be lower between the atoms, on top of the face, or where a neighbour has filled the site, none of which is sought here, and nor is any barrier.", "known_errors": ["Our check against measurements, mostly quoted ones, had only lone atoms in pure metals, with no halogen and only two on a lattice site. It added the interstitials' zero-point energies. For the deepest H's energy against the enthalpy of solution in the bulk, in 14 cases (H), rev-vdW-DF2 was off by a mean 0.11 eV (24% of their mean size), and by 21% in the changes between them, which met our mark. The first figure is 42% in RPBE, 52% in BEEF-vdW and 23% in r²SCAN+rVV10. For the face's state against the deepest, beside the enthalpy of segregation, in 15 cases (C, S, Si and H), rev-vdW-DF2 was off by a mean 0.29 eV (23% of their mean size), and by 56% in the changes between them, which missed our mark. The first figure is 25% in RPBE, 25% in BEEF-vdW and 30% in r²SCAN+rVV10. Those on a lattice site were off by 0.70 eV (50%) and 0.75 eV (79%), against measurements that we had marked beforehand as weak.", "In random samples, the differences between a case's states and tops moved by a mean 0.01 eV (1% of their mean size) and at most 0.10 eV, in 174 cases, with two more k-points each way in rev-vdW-DF2. Lone atoms' formation energies then moved by a mean 0.01 eV (1% of their mean size) and at most 0.14 eV, in 171 cases. The Bader charges' grid wasn't tested.", "Our DFT code, a second code with its own datasets, differed on the energies between states and tops by a mean 0.02 eV (1% of their mean size) and at most 0.14 eV, in 122 cases, and in r²SCAN+rVV10 by a mean 0.02 eV (1% of their mean size) and at most 0.15 eV, in 122 cases. It didn't repeat the formation energies.", "On lattice sites, a larger slab moved those differences in rev-vdW-DF2 by a mean 0.11 eV (13% of their mean size) and at most 0.53 eV, in 18 cases, and the formation energies by a mean 0.09 eV (5% of their mean size) and at most 0.59 eV, in 20 cases.", "Between the atoms, a larger slab moved those differences in rev-vdW-DF2 by a mean 0.08 eV (4% of their mean size) and at most 0.37 eV, in 9 cases, and the formation energies by a mean 0.05 eV (4% of their mean size) and at most 0.20 eV, in 9 cases.", "With three times the starts, on the same potential, 1 of 119 states and 1 of 15 tops were new or over 0.05 eV lower."], "sites": [{"site_under_the_outermost_atoms_Å": 0.0, "the_guest_lies": "in the site", "formation_energy_eV": {"rev-vdW-DF2": -0.17, "RPBE": -0.13, "BEEF-vdW": -0.17, "r²SCAN+rVV10": -0.14, "range": "0.04 eV, 26% of their mean size", "signs": "agree"}, "energy_over_that_at_4.2_Å_eV": {"rev-vdW-DF2": -0.63, "RPBE": -0.67, "BEEF-vdW": -0.75, "r²SCAN+rVV10": -0.6, "range": "0.15 eV, 23% of their mean size", "signs": "agree"}, "in_rev-vdW-DF2": {"move_off_the_site_Å": 0.14, "height_over_the_clean_face's_outermost_atoms_Å": 0.14, "nearest_neighbours_Å": {"Si": [2.59, 2.59], "Ta": [2.71, 2.75, 2.77]}, "bader_charge_e": -0.38, "largest_move_of_a_film_atom_Å": 0.01, "it_and_its_neighbours_Å": "Ge 0.00 0.00 0.14; Si -1.17 -1.06 -1.90; Si 0.02 2.08 -1.41; Ta -2.38 0.91 -0.79; Ta 1.23 -2.05 -1.22; Ta 2.44 0.91 -0.79"}}, {"site_under_the_outermost_atoms_Å": 0.4, "the_guest_lies": "in the site", "formation_energy_eV": {"rev-vdW-DF2": -0.19, "RPBE": -0.16, "BEEF-vdW": -0.2, "r²SCAN+rVV10": -0.16, "range": "0.04 eV, 23% of their mean size", "signs": "agree"}, "energy_over_that_at_4.2_Å_eV": {"rev-vdW-DF2": -0.65, "RPBE": -0.7, "BEEF-vdW": -0.78, "r²SCAN+rVV10": -0.62, "range": "0.16 eV, 23% of their mean size", "signs": "agree"}, "in_rev-vdW-DF2": {"move_off_the_site_Å": 0.17, "height_over_the_clean_face's_outermost_atoms_Å": -0.2, "nearest_neighbours_Å": {"Si": [2.56, 2.65], "Ta": [2.76, 2.76, 2.9]}, "bader_charge_e": -0.35, "largest_move_of_a_film_atom_Å": 0.02, "it_and_its_neighbours_Å": "Ge 0.00 0.00 -0.20; Si 1.08 -0.88 -2.34; Si -0.08 2.03 -1.90; Ta -1.32 -1.99 -1.59; Ta 2.33 1.07 -1.22; Ta -2.49 1.07 -1.22"}}, {"site_under_the_outermost_atoms_Å": 1.9, "the_guest_lies": "in the site", "formation_energy_eV": {"rev-vdW-DF2": 0.52, "RPBE": 0.61, "BEEF-vdW": 0.64, "r²SCAN+rVV10": 0.54, "range": "0.12 eV, 21% of their mean size", "signs": "agree"}, "energy_over_that_at_4.2_Å_eV": {"rev-vdW-DF2": 0.06, "RPBE": 0.07, "BEEF-vdW": 0.06, "r²SCAN+rVV10": 0.08, "range": "0.02 eV, of values near zero", "signs": "agree"}, "in_rev-vdW-DF2": {"move_off_the_site_Å": 0.03, "height_over_the_clean_face's_outermost_atoms_Å": -1.88, "nearest_neighbours_Å": {"Si": [2.54, 2.61, 2.63, 2.89, 2.92], "Ta": [2.59, 2.69, 2.7, 2.7, 2.95]}, "bader_charge_e": -0.52, "largest_move_of_a_film_atom_Å": 0.12, "it_and_its_neighbours_Å": "Ge 0.00 0.00 -1.88; Si 1.20 1.11 0.06; Ta -1.21 1.99 -0.76; Si -1.15 -1.87 -3.28; Si 0.12 -2.11 -0.32; Ta 1.22 -0.75 -4.16; Ta 2.42 -0.99 -1.20; Ta -2.42 -0.99 -1.21; Si 2.40 1.24 -2.92; Si -2.43 1.24 -2.91; Ta 0.01 2.29 -3.74"}}, {"site_under_the_outermost_atoms_Å": 4.2, "the_guest_lies": "in the site", "formation_energy_eV": {"rev-vdW-DF2": 0.46, "RPBE": 0.54, "BEEF-vdW": 0.58, "r²SCAN+rVV10": 0.46, "range": "0.12 eV, 24% of their mean size", "signs": "agree"}, "in_rev-vdW-DF2": {"move_off_the_site_Å": 0.03, "height_over_the_clean_face's_outermost_atoms_Å": -4.14, "nearest_neighbours_Å": {"Si": [2.6, 2.62, 2.69, 2.83, 2.85], "Ta": [2.61, 2.65, 2.75, 2.77, 2.85]}, "bader_charge_e": -0.47, "largest_move_of_a_film_atom_Å": 0.04, "it_and_its_neighbours_Å": "Ge 0.00 0.00 -4.14; Si 0.04 2.45 -3.27; Ta -0.06 0.24 -1.54; Si 1.18 -1.90 -5.50; Ta -1.25 -0.87 -6.31; Si 2.33 1.04 -4.99; Ta 2.36 -1.12 -3.29; Ta -0.03 2.15 -5.88; Si -0.11 -2.23 -2.40; Ta -2.47 -1.12 -3.29; Si -2.51 1.03 -4.99"}}], "run_times": ["rev-vdW-DF2 single points on a crystal at several volumes in VASP, 3 runs (2 to 9 atoms): 395 to 756 s each on 16 vCPUs (AMD EPYC).", "RPBE single points on a crystal at several volumes in VASP, 3 runs (2 to 9 atoms): 23 to 119 s each on 16 vCPUs (AMD EPYC).", "BEEF-vdW single points on a crystal at several volumes in VASP, 3 runs (2 to 9 atoms): 395 to 758 s each on 16 vCPUs (AMD EPYC).", "r²SCAN+rVV10 single points on a crystal at several volumes in VASP, 3 runs (2 to 9 atoms): 207 to 454 s each on 16 vCPUs (AMD EPYC).", "a search with the learned potential PET-MAD, 5 runs (76 atoms): 63 to 83 s each on 16 vCPUs (AMD EPYC).", "rev-vdW-DF2 relaxation of a slab in VASP, with the learned potential PET-MAD choosing the steps, 6 runs (76 atoms): 544 to 769 s each on 16 vCPUs (AMD EPYC, Intel Xeon).", "rev-vdW-DF2 single point on a slab in VASP, with Bader's charges by critic2, 5 runs (76 atoms): 545 to 878 s each on 16 vCPUs (AMD EPYC).", "RPBE, BEEF-vdW and r²SCAN+rVV10 single points on a slab in VASP, 5 runs (76 atoms): 2,174 to 3,448 s each on 16 vCPUs (AMD EPYC, Intel Xeon).", "rev-vdW-DF2 test for spin in VASP, 5 runs (76 atoms): 762 to 1,399 s each on 16 vCPUs (AMD EPYC, Intel Xeon)."]}